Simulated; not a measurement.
{"formula": "Bi2ZnF12", "space_group": "P-1", "property": "orbital make-up of the electronic states", "method": {"name": "r²SCAN+rVV10, with Löwdin's projections of the states", "program": "our DFT code", "known_error": "In our tests on 61 crystals, our DFT code and VASP agreed within 0.05 eV on a centre and 1 point on a share nine times in ten, but another choice of orbitals often changes a share by 10 to 60% of itself, and typically moves a centre by 0.1 eV, or by 0.3 for an early metal's d and 0.7 for a metal's p."}, "notes": ["Our DFT code projects the states on free atoms' orbitals, made orthogonal by Löwdin's method, and our own script averages over energy, so counts and shares are approximate.", "A shell's centre is the mean energy of the middle 80% of its filled states, over all its element's atoms, and its marks are the means around their 10% and 90% points. Its count includes its share of the bonds, so a formally empty shell has one too.", "What a shell has below the lowest energy that is counted, as in the 2s bands of N, O and F, is left out, so its count can be short.", "In our tests against measurement (in arXiv:1505.05245 and arXiv:2007.11150), r²SCAN put the d states of Zn and Cd 1.6 to 3.2 eV too high.", "Energies are from the valence-band top, and states are counted down to −12 eV, or −17 for Bi 6s and Zn 3d. A shell may have gaps between its marks, so its centre is a mean and needn't be a level. Weight in a distant band can pull a mark far out, and the centre too.", "The shares of the highest filled and the lowest empty state are means over any states that are degenerate with them. Those within 0.3 eV can differ, since a flatter band nearby can outweigh that state.", "The rest of the states lies in shells that aren't named, such as most elements' outer s, or in no orbital, as between the atoms. Most metals' empty p shells aren't projected on, so their neighbours' counts and shares take in part of that weight.", "These states are calculated without spin–orbit coupling, which would split Bi 6p.", "The remaining notes are on the crystal's structure and ground state.", "The gap of a halide in r²SCAN+rVV10 is typically 25 to 35% too narrow, by our tests."], "values": {"filled_shells": {"Bi 6s": {"electrons_per_atom": 0.9, "centre_eV": -7.95, "lower_mark_eV": -8.0, "upper_mark_eV": -6.9}, "Bi 6p": {"electrons_per_atom": 0.8, "centre_eV": -3.31, "lower_mark_eV": -4.4, "upper_mark_eV": -1.6}, "Zn 3d": {"electrons_per_atom": 9.9, "centre_eV": -2.34, "lower_mark_eV": -4.0, "upper_mark_eV": -0.3}, "F 2p": {"electrons_per_atom": 5.6, "centre_eV": -1.54, "lower_mark_eV": -4.0, "upper_mark_eV": -0.3}}, "shares_within_0.3_eV_of_the_valence_band_top_percent": {"F 2p": 80, "Zn 3d": 19, "the rest": 1}, "shares_within_0.3_eV_of_the_conduction_band_bottom_percent": {"F 2p": 49, "Bi 6s": 37, "Bi 6p": 1, "the rest": 13}, "shares_of_the_highest_filled_state_percent": {"F 2p": 62, "Zn 3d": 37, "the rest": 1}, "shares_of_the_lowest_empty_state_percent": {"F 2p": 47, "Bi 6s": 37, "the rest": 15}}, "structure": {"cell": {"a": 4.99, "b": 5.457, "c": 8.587, "alpha": 74.2, "beta": 89.67, "gamma": 63.41}, "sites": [["Bi", "2i", 0.2636, 0.518, 0.7262], ["Zn", "1a", 0, 0, 0], ["F", "2i", 0.0074, 0.2577, 0.127], ["F", "2i", 0.0521, 0.2469, 0.4632], ["F", "2i", 0.0594, 0.2593, 0.8004], ["F", "2i", 0.4497, 0.7513, 0.0583], ["F", "2i", 0.4444, 0.7496, 0.38], ["F", "2i", 0.4662, 0.7589, 0.7134]], "relaxed_in": "r²SCAN+rVV10", "starting_structure": "a guess, made by putting other elements into another crystal's structure, and relaxing or resizing it with learned potentials"}, "ground_state": {"method": "r²SCAN+rVV10", "program": "our DFT code", "energy_above_hull_meV_per_atom": 0, "magnetic_order": "none"}, "run_times": {"this_property": ["Our DFT code, r²SCAN+rVV10 single point with density of states (15 atoms, 108 k-points, 1,092-point k-mesh for the density of states): 30 s on 16 vCPUs (AMD EPYC)."]}}